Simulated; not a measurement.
{"material": "amorphous Ta₅₇Ge₄₃ oxide", "family": "optical oxide films and glasses", "design": {"base": "Ta", "second": "Ge", "second_percent": 43, "third": null, "third_percent": 0, "fourth": null, "fourth_percent": 0}, "nominal_atomic_percent": {"Ge": 13.09, "O": 69.56, "Ta": 17.35}, "method": "One cell of this glass, which learned potentials quenched from the melt and DFT then relaxed. One cell's values scatter about the glass's. Springs kept the hot anions from pairing. So fast a quench leaves more disorder than a real glass has, and the composition may really crystallise or unmix. VASP then calculated the cells in r²SCAN+rVV10 at one k-point, without spin. A cell counts as relaxed if no force is over 0.15 eV/Å. A learned potential proposes how the ions follow a strain or a field, and directions in which it slides are pinned. That can leave one cell's modulus a fifth too high. The moduli are Voigt's averages, an upper bound. Neighbours are counted within 1.32 times the cation's usual distance to its three nearest anions, and their means are over the cations. The mean bond length averages each kind of bond's median. The formation energy is from the elements' crystals and molecules, whose runs had their own cutoff and k-meshes, with no correction. The electrons' responses are plain r²SCAN's. The spectrum is of independent electrons on a finer mesh, with the empty bands raised by HSE06's shift. Tauc's line is fitted where α is 30,000 to 200,000 per cm, and no gap is given where it ends well below the cells' lowest transitions. The index is at 633 nm, from ε∞ in a finite field, with that spectrum's dispersion.", "check_against_measurements": {"summary": "Against measurements on dense films and bulk glasses of oxides and oxynitrides, this method's mean error, and its root-mean-square error in a change, were: density 1% low and 5% (45 cases); Young's modulus 18% low and 21% (29 cases); index 1% high and 3% (34 cases); dielectric constant κ 3% low and 37% (76 cases); Tauc gap 13% low and 23% (31 cases, and 1 with no value). Over amorphous materials of all sorts, they were 1% high and 2% for 50 bond lengths, and 1% high and 13% for 53 coordination numbers. No formation energy or thermal conductivity was compared.", "properties": {"density": {"bar": "met", "least_change_taken_as_resolved": "12%"}, "Young's modulus": {"bar": "missed, with an error in a change of 21% (23% among films), against a bar of 11% and 64% for predicting no change", "least_change_taken_as_resolved": "26%"}, "refractive index": {"bar": "missed, with an error in a change of 4.1% among films, against a bar of 3.5% and 19% for predicting no change", "least_change_taken_as_resolved": "7%"}, "dielectric constant κ": {"bar": "missed, with an error in a change of 37% (45% among films), against a bar of 15% and 90% for predicting no change", "least_change_taken_as_resolved": "57%"}, "Tauc gap": {"bar": "missed, with an error in a change of 23%, against a bar of 9% and 39% for predicting no change", "least_change_taken_as_resolved": "26%"}, "mean bond length": {"bar": "missed, with an error in a change of 2.7% among films, against a bar of 2% and 22% for predicting no change", "least_change_taken_as_resolved": "4%"}, "mean coordination number": {"bar": "missed, with an error in a change of 13% (15% among films), against a bar of 10% and 69% for predicting no change", "least_change_taken_as_resolved": "17%"}}}, "atoms_in_the_cell": {"Ge": 13, "O": 71, "Ta": 18}, "density_g_per_cm3": 5.993, "youngs_modulus_gpa": 66.01, "mean_coordination": 5.032, "mean_bond_length_angstrom": 1.888, "formation_energy_ev_per_atom": -2.494, "static_dielectric_constant": 12.189, "refractive_index": 1.917, "tauc_gap_ev": 4.934, "bulk_modulus_gpa": 44.282, "shear_modulus_gpa": 26.371, "electronic_dielectric_constant": 3.549, "hse06_gap_between_levels_at_gamma_ev": 4.792, "failures": [], "structure_from_the_learned_potential": {"cubic_cell_side_angstrom": 11.576, "positions_angstrom": {"Ge": [[6.766, 11.091, 4.356], [4.195, 11.573, 8.288], [3.606, 3.918, 7.144], [7.137, 7.213, 1.444], [5.23, 9.695, 2.04], [9.583, 9.923, 4.012], [11.338, 1.462, 10.186], [4.204, 3.694, 10.873], [9.302, 5.391, 0.841], [5.696, 5.937, 6.758], [1.336, 8.164, 8.65], [5.956, 1.76, 9.931], [8.558, 0.203, 9.787]], "O": [[0.279, 8.418, 5.0], [1.412, 9.611, 9.609], [7.446, 1.26, 10.675], [1.424, 0.831, 2.529], [3.192, 11.374, 0.889], [3.772, 4.516, 8.778], [6.761, 9.945, 5.654], [2.34, 6.98, 9.482], [6.22, 9.205, 8.491], [8.492, 2.731, 5.617], [4.726, 8.056, 10.314], [4.123, 5.269, 6.149], [10.626, 2.688, 3.809], [7.923, 10.217, 10.148], [11.05, 2.973, 10.916], [11.532, 1.722, 8.454], [4.548, 7.283, 7.68], [2.427, 3.686, 11.022], [10.515, 3.855, 7.354], [10.864, 5.629, 0.214], [6.546, 1.066, 5.091], [5.78, 0.741, 8.514], [8.243, 3.227, 8.461], [4.785, 2.657, 6.707], [1.936, 10.323, 4.295], [8.17, 4.934, 11.146], [9.233, 4.11, 2.026], [1.085, 11.086, 6.758], [7.105, 3.583, 3.552], [9.103, 5.782, 8.73], [9.296, 5.429, 4.531], [7.141, 7.74, 11.323], [1.199, 9.886, 0.766], [6.322, 8.369, 2.453], [0.604, 3.318, 1.563], [4.791, 3.198, 4.053], [8.841, 6.895, 1.631], [1.985, 3.313, 6.846], [9.358, 8.201, 4.063], [10.837, 1.284, 6.151], [0.126, 6.111, 3.367], [4.532, 5.442, 10.971], [6.235, 5.766, 8.563], [4.843, 3.368, 1.042], [6.667, 4.544, 6.155], [1.305, 0.774, 10.634], [3.858, 10.794, 9.843], [0.464, 4.948, 9.483], [1.989, 8.336, 7.033], [4.19, 8.657, 5.322], [2.376, 7.221, 3.99], [4.277, 10.42, 7.039], [4.308, 1.92, 10.501], [5.66, 10.105, 0.381], [11.147, 6.172, 6.344], [10.128, 0.287, 10.57], [1.295, 1.419, 5.007], [3.547, 9.332, 2.363], [8.85, 0.731, 8.14], [1.741, 5.663, 1.12], [6.512, 7.314, 6.088], [6.088, 3.529, 9.985], [11.335, 7.476, 8.619], [5.498, 11.006, 3.159], [6.484, 5.645, 1.811], [11.101, 10.603, 3.341], [3.968, 5.449, 2.814], [10.024, 10.518, 5.63], [1.886, 3.968, 3.798], [8.237, 10.864, 3.418], [2.828, 1.067, 7.98]], "Ta": [[9.01, 3.788, 3.866], [5.371, 4.287, 2.517], [1.279, 1.546, 7.027], [7.609, 4.692, 9.37], [0.142, 11.26, 5.17], [4.141, 6.515, 9.424], [2.036, 5.669, 2.926], [10.725, 6.962, 4.686], [2.083, 10.621, 2.223], [0.737, 4.393, 11.383], [6.323, 9.169, 10.431], [9.519, 2.282, 7.163], [2.336, 8.636, 5.209], [0.822, 2.517, 3.189], [2.239, 10.792, 10.859], [10.871, 5.636, 8.184], [5.568, 8.919, 6.711], [6.112, 2.892, 5.347]]}}, "structure_relaxed_by_dft": {"cubic_cell_side_angstrom": 11.393, "positions_angstrom": {"Ge": [[6.676, 10.855, 4.18], [4.264, 11.34, 8.069], [3.523, 3.745, 7.034], [6.841, 7.142, 1.404], [4.896, 9.504, 2.118], [9.438, 9.87, 3.549], [11.209, 1.46, 10.201], [4.152, 3.61, 10.592], [9.129, 5.454, 0.894], [5.626, 5.776, 6.703], [1.38, 8.015, 8.378], [5.91, 1.678, 9.767], [8.457, 0.142, 9.757]], "O": [[0.192, 8.651, 4.989], [1.661, 9.448, 9.32], [7.352, 1.23, 10.626], [1.448, 1.03, 2.387], [3.163, 11.159, 0.944], [3.738, 4.329, 8.675], [6.83, 9.678, 5.444], [2.25, 6.679, 9.127], [6.126, 9.035, 8.31], [8.358, 2.66, 5.583], [4.36, 8.028, 10.147], [4.089, 5.071, 6.022], [10.48, 2.749, 3.864], [7.714, 10.021, 10.122], [11.016, 2.87, 11.153], [11.268, 1.788, 8.454], [4.485, 7.156, 7.474], [2.395, 3.621, 10.89], [10.381, 3.824, 7.072], [10.663, 5.663, 0.206], [6.548, 0.968, 5.027], [5.841, 0.733, 8.28], [8.332, 3.12, 8.534], [4.613, 2.428, 6.57], [1.911, 10.238, 4.213], [8.037, 4.908, 10.998], [9.101, 4.214, 2.127], [0.98, 10.765, 6.814], [6.981, 3.652, 3.644], [8.934, 5.74, 8.434], [9.145, 5.541, 4.638], [6.71, 7.615, 11.098], [1.124, 9.806, 0.581], [5.996, 8.176, 2.521], [0.861, 3.779, 1.883], [4.718, 2.976, 3.95], [8.584, 6.995, 1.515], [1.875, 3.189, 6.842], [9.256, 8.154, 3.773], [10.692, 1.129, 6.162], [11.371, 6.152, 3.137], [4.488, 5.365, 10.818], [6.106, 5.758, 8.54], [4.86, 3.213, 0.937], [6.59, 4.289, 6.379], [1.411, 0.761, 10.39], [4.153, 10.564, 9.697], [0.362, 4.8, 9.319], [2.071, 8.154, 6.768], [4.274, 8.448, 5.037], [2.172, 6.936, 3.977], [4.287, 10.235, 6.759], [4.232, 1.814, 10.25], [5.454, 9.946, 0.521], [11.21, 6.155, 6.147], [10.017, 0.252, 10.574], [1.29, 1.267, 4.991], [3.208, 9.101, 2.433], [8.742, 0.61, 8.091], [1.754, 5.864, 0.913], [6.513, 7.067, 5.94], [6.015, 3.445, 9.742], [11.148, 7.431, 8.408], [5.213, 10.81, 3.237], [6.366, 5.528, 1.835], [11.046, 10.506, 3.027], [3.756, 5.217, 2.658], [9.65, 10.476, 5.204], [1.858, 3.964, 4.131], [7.998, 10.7, 2.996], [2.781, 0.895, 7.916]], "Ta": [[8.881, 3.874, 3.965], [5.241, 4.135, 2.453], [1.199, 1.419, 7.022], [7.53, 4.644, 9.24], [0.121, 10.804, 5.176], [4.102, 6.419, 9.273], [1.836, 5.431, 2.732], [10.589, 6.994, 4.564], [1.818, 10.545, 2.175], [0.767, 4.47, 11.222], [5.992, 9.153, 10.261], [9.397, 2.195, 7.132], [2.434, 8.468, 4.963], [0.893, 2.538, 3.424], [2.368, 10.614, 10.654], [10.72, 5.562, 7.942], [5.589, 8.709, 6.51], [6.027, 2.75, 5.303]]}}, "run_times": ["melt and quench on the learned potential PET-MAD-S 1.6 (with VASP's single points, to correct its pressure), 6 runs (98 to 102 atoms): 5,612 to 14,751 s each on 4 vCPUs (AMD EPYC, Intel Xeon).", "r²SCAN+rVV10 relaxation in VASP, 6 runs (98 to 102 atoms): 1,117 to 2,859 s each on 16 vCPUs (AMD EPYC, Intel Xeon).", "r²SCAN response to a field in VASP, 4 runs (98 to 102 atoms): 2,785 to 3,146 s each on 16 vCPUs (AMD EPYC, Intel Xeon).", "r²SCAN+rVV10 force constants in VASP, 4 runs (98 to 102 atoms): 1,202 to 2,083 s each on 16 vCPUs (AMD EPYC).", "r²SCAN+rVV10 elastic constants in VASP, 6 runs (98 to 102 atoms): 1,736 to 2,415 s each on 16 vCPUs (AMD EPYC, Intel Xeon).", "HSE06 levels in VASP, 4 runs (98 to 102 atoms): 250 to 414 s each on 16 vCPUs (AMD EPYC, Intel Xeon).", "r²SCAN optical spectrum in VASP, 4 runs (98 to 102 atoms): 761 to 931 s each on 16 vCPUs (AMD EPYC, Intel Xeon).", "r²SCAN response to a field in VASP (again, by damped steps, as the Born charges had missed their sum rule) (98 atoms): 4,878 s on 16 vCPUs (AMD EPYC)."]}